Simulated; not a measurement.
{"material": "amorphous SiO₂/largely crystalline HfO₂ with an oxide layer of 50% Ba and 50% Li", "family": "dipole layers between amorphous silica and largely crystalline hafnia", "design": {"dopant": "Li", "codopant": "Ba", "share": 50}, "added_cations_1e14_per_cm2": {"Ba": 3.63, "Li": 3.63}, "method": "Learned potentials made this structure. NEP89 quenched the two films, and PET-MAD relaxed them, and then, with every mass set to 25 u, melted the middle of the stack at 5000 K, held it at 3200 K for 4.5 ps, cooled it to 1400 K in 9 ps and then to 100 K, and relaxed it. r²SCAN at 500 eV (PAW, Γ point, dipole correction) then relaxed it for up to 12 steps, towards 0.12 eV/Å. Atoms tagged 0 stayed where the potentials put them, and those tagged 2 moved as one body. The undoped stacks' and crystalline oxides' values were calculated beforehand in the DFT code, with the same PAW files. A threshold shift is the vacuum step of a blank, which is the same stack with a layer of HfO₂, less this stack's.", "check_against_measurements": "This method missed its check: for six elements, differences between mean shifts were 0.32 V off, where 0.25 was allowed and predicting no change gives 0.44. That supports a large change's direction, and not its size. The other quantities are unchecked. No measured shift was compared for Ba. No measured shift was compared for Li.", "limits": "There is no silicon channel, gate metal or fixed charge, and the layer was put at the interface by hand. The potentials have no explicit long-range electrostatics. PET-MAD's energies favour large dipoles more than r²SCAN's do, so it probably exaggerates differences between layers. The slab's free faces can set its gap. The melt's height is fixed by an assumed volume for each oxide, which the added thickness mostly repeats.", "note": "This is one small glass. Its step scatters from glass to glass by 0.6 to 1.2 V, depending on the layer, so only the mean of many is a prediction. A state's shares are as the DFT code divides it among the atoms, and another division would give other shares.", "zero_of_the_shifts": "The blank only adds HfO₂ to HfO₂, which should shift nothing, yet its vacuum step lies 0.26 ± 0.05 V from that of the stack with no layer, for an unknown cause. So the zero of these shifts is unsure by about that much, and those from the blank were mostly more negative than the measured ones.", "threshold_shift_of_all_cells_V": {"mean": -1.158, "standard_error": 0.077, "cells": 126, "mean_from_the_stack_with_no_layer": -0.893}, "r2SCAN": {"vacuum_step_hafnia_less_silica_eV": -1.5, "slab_gap_eV": 3.513, "highest_filled_state_shares": {"Si": 0.02, "O": 0.94, "Hf": 0.0, "Li": 0.03, "Ba": 0.0}, "lowest_empty_state_shares": {"Si": 0.0, "O": 0.39, "Hf": 0.61, "Li": 0.0, "Ba": 0.0}, "threshold_shift_V": -0.341, "largest_force_left_eV_per_angstrom": 0.078, "dopants": {"Ba": {"effective_coordination_number": 6.03, "oxygen_bond_angstrom": 2.716, "share_of_its_oxygens_on_Si": 0.68, "share_of_its_oxygens_on_Hf": 0.64}, "Li": {"effective_coordination_number": 2.68, "oxygen_bond_angstrom": 1.942, "share_of_its_oxygens_on_Si": 0.75, "share_of_its_oxygens_on_Hf": 0.33}}, "Si_O_Si_bridges": 41, "oxygens_on_one_Si": 15, "O_O_bonds": 0}, "structure_from_the_learned_potentials": {"cell_angstrom": [10.5, 10.5, 29.0], "elements": "Si O O O O Si Si O O O Si O Si O O Si Si O Si Si O O O O O O O Si O O Si O O O O O O O Si O Si Si O O Si O Si O O O O Si O O O O Si O O O Si O O Si O O Si O O Si Si Si O O O O Hf O O Hf Hf O O O O O Hf O O O O O Hf O O O Hf O O O O O O Hf O O Hf Hf Hf O O O O O Hf O O Hf Hf Hf O O Hf O O Hf O O O O Hf Hf O O Hf O Hf O Hf Hf O Hf Hf O O O O Li Ba Li O Li O Ba O Ba Ba Li", "tags": "11111010010010001101010101001101001111001001101010010010000111100101101111211121121112111212112221221111212212122111111222222121212211222212222211111111111111", "positions_angstrom": [[0.664, 3.539, 14.218], [5.42, 9.433, 12.663], [1.398, 1.556, 11.939], [9.977, 10.303, 12.419], [8.755, 5.358, 13.633], [1.683, 9.349, 6.117], [9.193, 6.948, 9.88], [3.358, 4.165, 8.713], [4.925, 0.256, 5.875], [8.779, 8.361, 10.6], [9.61, 0.079, 6.302], [5.833, 0.377, 8.342], [3.346, 4.898, 16.92], [0.012, 7.313, 8.994], [5.95, 8.423, 5.546], [5.747, 9.278, 8.612], [7.903, 2.001, 10.267], [4.55, 5.001, 11.935], [7.364, 8.308, 6.39], [7.088, 5.444, 13.754], [2.105, 6.207, 7.961], [0.492, 4.539, 12.916], [8.967, 1.576, 6.124], [0.252, 4.066, 15.692], [4.511, 8.769, 7.666], [5.32, 8.97, 10.124], [7.072, 8.589, 7.973], [4.584, 9.181, 6.072], [7.966, 0.359, 10.754], [6.736, 5.806, 15.316], [1.116, 0.447, 8.422], [6.817, 6.806, 12.896], [8.209, 4.13, 6.814], [3.106, 8.949, 5.394], [6.603, 8.677, 15.167], [3.558, 7.694, 11.756], [6.449, 2.618, 10.611], [3.352, 10.267, 11.584], [8.014, 2.541, 7.046], [8.266, 6.064, 8.714], [6.303, 8.316, 13.548], [0.682, 6.831, 7.589], [0.907, 7.991, 6.511], [0.133, 7.168, 13.337], [8.595, 9.655, 11.67], [1.533, 2.036, 8.408], [0.422, 0.907, 13.155], [8.243, 2.182, 8.618], [2.115, 5.528, 10.802], [2.145, 10.183, 7.429], [6.48, 2.259, 6.638], [2.34, 0.784, 10.88], [10.131, 0.107, 7.859], [10.202, 5.732, 6.933], [9.059, 2.738, 11.102], [7.892, 6.78, 6.22], [8.597, 5.654, 7.164], [3.987, 2.076, 7.448], [8.492, 9.428, 5.982], [6.719, 3.91, 13.502], [3.704, 6.138, 11.264], [4.078, 6.305, 9.67], [10.162, 2.256, 13.758], [5.31, 1.259, 7.079], [0.48, 10.253, 5.423], [3.299, 1.901, 10.142], [3.064, 2.584, 8.646], [1.366, 10.433, 9.917], [4.813, 7.542, 14.064], [2.675, 5.5, 9.28], [4.435, 9.05, 11.475], [10.014, 5.872, 12.697], [5.431, 10.307, 18.056], [4.313, 1.06, 15.154], [1.939, 9.273, 21.792], [6.236, 7.523, 17.675], [7.207, 9.155, 18.489], [2.015, 5.446, 17.786], [8.938, 9.273, 21.79], [5.134, 7.045, 15.924], [0.098, 9.58, 17.96], [3.689, 8.947, 23.605], [3.881, 8.658, 16.454], [2.112, 0.529, 17.646], [0.367, 9.04, 16.184], [1.935, 1.3, 21.59], [2.141, 6.567, 19.509], [9.041, 5.508, 17.707], [8.685, 0.076, 17.876], [5.438, 4.021, 21.79], [3.711, 5.399, 20.03], [8.939, 4.025, 21.794], [0.112, 4.273, 17.732], [9.303, 2.763, 17.884], [3.688, 1.254, 23.545], [0.187, 6.506, 23.555], [3.69, 10.386, 22.074], [3.438, 5.846, 15.619], [7.188, 6.505, 23.55], [1.939, 4.025, 21.789], [0.173, 0.414, 19.753], [7.213, 0.055, 20.006], [0.995, 3.172, 19.151], [2.626, 1.616, 15.689], [0.191, 3.695, 23.604], [7.117, 7.816, 19.944], [5.438, 7.801, 23.18], [0.187, 10.388, 22.075], [5.381, 1.312, 19.519], [7.187, 3.695, 23.606], [0.196, 5.738, 19.822], [0.187, 8.949, 23.604], [8.936, 1.301, 21.594], [1.588, 8.414, 18.745], [5.484, 6.428, 19.395], [4.807, 5.345, 17.623], [1.422, 0.392, 14.319], [8.772, 1.485, 19.316], [8.757, 6.499, 19.465], [8.938, 7.801, 23.181], [8.939, 6.552, 21.596], [3.69, 6.505, 23.552], [5.438, 2.549, 23.18], [5.436, 1.3, 21.594], [0.188, 1.255, 23.547], [2.092, 1.648, 19.488], [7.186, 8.946, 23.605], [3.605, 0.033, 19.975], [5.436, 6.548, 21.597], [9.147, 8.171, 18.366], [8.938, 2.55, 23.18], [1.937, 7.802, 23.184], [3.87, 2.514, 19.308], [7.161, 5.264, 19.866], [0.189, 5.14, 22.081], [5.439, 9.271, 21.788], [3.689, 5.139, 22.079], [7.189, 1.254, 23.551], [3.464, 9.369, 18.229], [7.189, 5.137, 22.079], [1.937, 6.552, 21.6], [1.938, 2.55, 23.176], [7.19, 10.388, 22.077], [3.688, 3.696, 23.604], [6.95, 2.414, 19.067], [3.932, 7.777, 19.327], [7.799, 9.086, 12.955], [5.258, 10.038, 15.754], [2.224, 8.264, 14.321], [5.86, 4.39, 10.511], [3.146, 3.308, 16.728], [0.219, 3.349, 11.286], [2.172, 2.977, 14.243], [8.983, 7.582, 15.411], [9.563, 5.918, 11.108], [4.799, 2.502, 12.73], [7.056, 3.764, 16.903], [8.416, 3.22, 12.785]]}, "structure_after_r2SCAN": {"cell_angstrom": [10.5, 10.5, 29.0], "elements": "Si O O O O Si Si O O O Si O Si O O Si Si O Si Si O O O O O O O Si O O Si O O O O O O O Si O Si Si O O Si O Si O O O O Si O O O O Si O O O Si O O Si O O Si O O Si Si Si O O O O Hf O O Hf Hf O O O O O Hf O O O O O Hf O O O Hf O O O O O O Hf O O Hf Hf Hf O O O O O Hf O O Hf Hf Hf O O Hf O O Hf O O O O Hf Hf O O Hf O Hf O Hf Hf O Hf Hf O O O O Li Ba Li O Li O Ba O Ba Ba Li", "tags": "11111010010010001101010101001101001111001001101010010010000111100101101111211121121112111212112221221111212212122111111222222121212211222212222211111111111111", "positions_angstrom": [[0.754, 3.473, 14.137], [5.466, 9.404, 12.668], [1.424, 1.533, 11.894], [10.024, 10.263, 12.36], [8.86, 5.229, 13.552], [1.683, 9.349, 6.117], [9.202, 6.922, 9.868], [3.358, 4.165, 8.713], [4.925, 0.256, 5.875], [8.782, 8.322, 10.591], [9.61, 0.079, 6.302], [5.833, 0.377, 8.342], [3.452, 4.79, 16.775], [0.012, 7.313, 8.994], [5.95, 8.423, 5.546], [5.747, 9.278, 8.612], [7.94, 1.966, 10.255], [4.634, 5.011, 11.876], [7.364, 8.308, 6.39], [7.2, 5.381, 13.658], [2.105, 6.207, 7.961], [0.586, 4.449, 12.818], [8.967, 1.576, 6.124], [0.364, 4.042, 15.597], [4.511, 8.769, 7.666], [5.361, 8.958, 10.129], [7.072, 8.589, 7.973], [4.584, 9.181, 6.072], [7.996, 0.323, 10.706], [6.864, 5.735, 15.222], [1.116, 0.447, 8.422], [7.0, 6.775, 12.825], [8.209, 4.13, 6.814], [3.106, 8.949, 5.394], [6.681, 8.595, 15.115], [3.606, 7.685, 11.731], [6.498, 2.589, 10.624], [3.393, 10.251, 11.579], [8.014, 2.541, 7.046], [8.266, 6.064, 8.714], [6.404, 8.263, 13.485], [0.682, 6.831, 7.589], [0.907, 7.991, 6.511], [0.209, 7.078, 13.258], [8.634, 9.632, 11.626], [1.533, 2.036, 8.408], [0.467, 0.854, 13.104], [8.243, 2.182, 8.618], [2.155, 5.529, 10.813], [2.145, 10.183, 7.429], [6.48, 2.259, 6.638], [2.378, 0.754, 10.858], [10.131, 0.107, 7.859], [10.202, 5.732, 6.933], [9.123, 2.669, 11.078], [7.892, 6.78, 6.22], [8.597, 5.654, 7.164], [3.987, 2.076, 7.448], [8.492, 9.428, 5.982], [6.78, 3.864, 13.394], [3.756, 6.131, 11.224], [4.085, 6.315, 9.629], [10.219, 2.195, 13.739], [5.31, 1.259, 7.079], [0.48, 10.253, 5.423], [3.326, 1.875, 10.12], [3.064, 2.584, 8.646], [1.402, 10.403, 9.899], [4.957, 7.41, 13.946], [2.675, 5.5, 9.28], [4.483, 9.042, 11.477], [10.104, 5.778, 12.613], [5.549, 10.194, 17.898], [4.382, 0.969, 15.048], [2.068, 9.173, 21.637], [6.368, 7.39, 17.554], [7.334, 9.052, 18.334], [2.142, 5.374, 17.643], [9.067, 9.173, 21.635], [5.242, 6.938, 15.816], [0.223, 9.485, 17.817], [3.819, 8.847, 23.45], [3.984, 8.546, 16.325], [2.2, 0.417, 17.498], [0.486, 8.923, 16.053], [2.064, 1.2, 21.435], [2.272, 6.48, 19.366], [9.152, 5.423, 17.563], [8.811, -0.01, 17.72], [5.567, 3.921, 21.636], [3.836, 5.302, 19.879], [9.068, 3.925, 21.639], [0.245, 4.209, 17.639], [9.451, 2.685, 17.777], [3.817, 1.154, 23.39], [0.316, 6.406, 23.4], [3.819, 10.286, 21.919], [3.555, 5.725, 15.463], [7.318, 6.405, 23.395], [2.069, 3.924, 21.634], [0.296, 0.308, 19.618], [7.343, -0.052, 19.851], [1.138, 3.077, 19.038], [2.697, 1.504, 15.586], [0.32, 3.595, 23.449], [7.24, 7.728, 19.803], [5.567, 7.7, 23.026], [0.317, 10.288, 21.92], [5.513, 1.203, 19.357], [7.316, 3.595, 23.451], [0.314, 5.628, 19.655], [0.317, 8.848, 23.449], [9.065, 1.201, 21.439], [1.703, 8.318, 18.61], [5.606, 6.319, 19.25], [4.915, 5.229, 17.472], [1.482, 0.315, 14.242], [8.903, 1.377, 19.168], [8.872, 6.411, 19.311], [9.067, 7.701, 23.026], [9.069, 6.452, 21.441], [3.819, 6.404, 23.398], [5.567, 2.449, 23.025], [5.565, 1.2, 21.439], [0.317, 1.154, 23.392], [2.215, 1.546, 19.342], [7.316, 8.846, 23.45], [3.737, -0.077, 19.826], [5.565, 6.448, 21.442], [9.268, 8.084, 18.226], [9.068, 2.449, 23.025], [2.067, 7.702, 23.029], [3.999, 2.387, 19.136], [7.286, 5.167, 19.716], [0.318, 5.04, 21.926], [5.568, 9.171, 21.633], [3.818, 5.038, 21.924], [7.318, 1.154, 23.396], [3.571, 9.266, 18.089], [7.318, 5.037, 21.924], [2.066, 6.452, 21.444], [2.068, 2.45, 23.021], [7.319, 10.288, 21.922], [3.817, 3.596, 23.449], [7.08, 2.302, 18.914], [4.052, 7.67, 19.163], [7.847, 9.093, 12.925], [5.345, 9.952, 15.667], [2.319, 8.163, 14.229], [5.997, 4.394, 10.586], [3.206, 3.208, 16.609], [0.29, 3.245, 11.226], [2.252, 2.89, 14.145], [9.082, 7.478, 15.308], [9.608, 5.855, 11.047], [4.806, 2.483, 12.676], [7.231, 3.678, 16.767], [8.483, 3.139, 12.751]]}, "run_times": ["melt and quench of 2 cells with the learned potential PET-MAD, 64 runs (158 atoms): 1,966 to 4,964 s each on 4 vCPUs (AMD EPYC, Intel Xeon).", "r²SCAN relaxation, 126 runs (158 atoms): 101 to 1,729 s each on 16 vCPUs (AMD EPYC, Intel Xeon).", "HSE06 single point, 4 runs (158 atoms): 410 to 620 s each on 16 vCPUs (AMD EPYC)."]}